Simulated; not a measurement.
{"formula": "SnVS2", "space_group": "R-3m", "property": "magnetic ground state among collinear orders", "method": {"name": "r²SCAN", "program": "dft", "known_error": "On metals of V to Ni other than oxides and halides in our tests, it told rightly whether a magnet has a net moment or is an antiferromagnet in 82 of 96, made strong magnets' net moments 14% too large on average, and gave moments to 13 of 22 that have no magnetic order. Its competing phases and elements may have used any of our builds. Put on one zero, their energies agreed within 0.13 meV per atom in nine of ten, but about one magnetic run in fifty ended in another state."}, "notes": ["The moments are spins alone, and a site's is that within a sphere whose radius is about 0.4 of its atom's shortest bond.", "The values with spin–orbit coupling rest on a further run, with no atom moved and the spins started along c. All the others leave it out.", "Plain r²SCAN's moments in the antiferromagnetic metals that we tested were about right where the measured ones are large, but 1 to 2 μB too high where those are about 2 μB or less. Plain r²SCAN also gives moments, small or large, to many metals that have no magnetic order.", "Without a U, r²SCAN can turn an insulating sulfide or selenide with moments into a metal, as r²SCAN did GaV₄S₈ in our tests, though most such metals had no gap in HSE06 either."], "caution": "Some of these results are doubtful; see the notes after them.", "structure": {"cell": {"a": 3.387, "c": 24.926}, "sites": [["Sn", "3a", 0, 0, 0], ["V", "3b", 0, 0, 0.5], ["S", "6c", 0, 0, 0.111]], "relaxed_in": "r²SCAN", "starting_structure": "a calculated one from the Alexandria database"}, "values": {"magnetic_order": "antiferromagnetic", "kind_of_order_is_decided_in_this_method": true, "net_moment_μB_per_formula_unit": 0.0, "site_moments_μB": {"V": [1.45, -1.45], "S": [0.03, -0.03]}, "with_spin_orbit": {"sizes_of_spin_moments_μB": {"V": 1.47}}, "without_it_on_the_same_k_points": {"sizes_of_spin_moments_μB": {"V": 1.47}}, "list_of_orders_from_another_structure_or_filling": [{"order": "the ground state's order (spins opposed in 2/3 of the V–V pairs at 3.42 Å, 2/3 at 5.92 Å and 1/3 at 8.50 Å)", "energy_meV_per_magnetic_atom": -79}, {"order": "spins opposed in 2/3 of the V–V pairs at 3.42 Å, 2/3 at 5.92 Å and half at 8.50 Å", "energy_meV_per_magnetic_atom": -76}, {"order": "spins opposed in 2/3 of the V–V pairs at 3.42 Å, 2/3 at 5.92 Å and 2/3 at 8.50 Å", "energy_meV_per_magnetic_atom": -74}, {"order": "spins opposed in 2/3 of the V–V pairs at 3.42 Å, 1/3 at 5.92 Å and 1/3 at 8.50 Å", "energy_meV_per_magnetic_atom": -62}, {"order": "parallel spins", "energy_meV_per_magnetic_atom": 0}]}, "ground_state": {"method": "r²SCAN", "program": "dft", "energy_above_hull_meV_per_atom": 104}, "notes_on_the_results": {"notes": ["By their coarse meshes of k-points, the list's energies can be several meV off.", "Another structure of this formula, one built by analogy with a form of SnTaS₂, in space group P6_3/mmc, lies 12 meV per atom below the crystal.", "Spins are opposed in 2/3 of the V–V pairs at 3.39 Å. The spins form alternating (101) layers, 2.9 Å apart.", "This is the lowest state found from 13 collinear starts. The list's distances and energies, per V, are from rougher runs with fewer k-points, on the structure to which parallel spins first relaxed. With the two compared states relaxed and with the full k-points, this state lies 23 meV per V below parallel spins. The list leaves out further states, from −59 up.", "Parallel spins gain 69 meV per V on leaving the crystal's symmetry, under which the electrons share a degenerate level's orbitals equally. That comes from filling some of those orbitals rather than others, together with the distortion, and mostly from the filling if the atoms hardly move. The comparison of the orders allows for it.", "In its magnetic order, a distortion strains the crystal by up to 1.5% and shifts atoms by up to 0.01 Å, which is averaged out in the structure that is given. Before that averaging, V has 6 S (4 at 2.38 and 2 at 2.42 Å).", "The list is from before parallel spins gained 69 meV per V, so its differences hold much of that gain, and aren't couplings of the spins."]}}